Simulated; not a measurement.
{"formula": "Ag2BiInS4", "space_group": "Pmn2_1", "property": "refractive index and optical absorption", "method": {"name": "r²SCAN+rVV10 by independent particles, moved to HSE06's gap, without excitons, local fields, phonons or spin–orbit coupling", "program": "dft", "known_error": "In our tests on 54 crystals with direct gaps over 1.2 eV, it missed the refractive index measured below the gap by 3% on average, while Abbe numbers were about a quarter too high, and absorption near the edge was often only half the measured."}, "notes": ["If p, d or f levels of Bi form a band edge, spin–orbit coupling mixes them, which can brighten a weak or forbidden transition, though not one that parity forbids, and can shrink the spread between polarisations.", "The onsets share the error of HSE06's gap. In our tests on 56 compounds of Tl, Pb or Bi, HSE06 without spin–orbit coupling missed the measured gap by 0.5 eV on average, and was usually too wide.", "Coordinates of k are in the reciprocal axes of the conventional cell.", "The remaining notes are on the crystal's structure and ground state.", "r²SCAN+rVV10 puts Cu's and Ag's filled d levels too high, so such a compound's gap is typically 0.6 to 1.1 eV too narrow, and can close.", "With spin–orbit coupling a gap in r²SCAN+rVV10 is usually too narrow, so it needn't be nearer the real one than the gap without."], "caution": "Some of these results are doubtful; see the notes after them.", "structure": {"cell": {"a": 9.318, "b": 6.651, "c": 6.427}, "sites": [["Ag", "4b", 0.2557, 0.1907, 0], ["Bi", "2a", 0, 0.2741, 0.4865], ["In", "2a", 0, 0.6592, 1.0076], ["S", "2a", 0, 0.3036, 0.8916], ["S", "2a", 0, 0.6571, 0.3984], ["S", "4b", 0.2211, 0.8192, 0.8943]], "relaxed_in": "r²SCAN+rVV10", "starting_structure": "a calculated one from the Alexandria database"}, "values": {"refractive_index_at_long_wavelengths": 2.68, "electronic_permittivity": 7.18, "refractive_index_at_589_nm": 3.03, "refractive_index_at_589_nm_by_polarisation": {"along a": 3.38, "along b": 2.75, "along c": 2.91}, "birefringence_at_long_wavelengths": 0.379, "birefringence_at_589_nm": 0.63, "abbe_number": null, "onset_of_direct_absorption_at_1_per_μm_eV": 2.3, "onset_above_band_gap_eV": 0.4, "onset_of_direct_absorption_at_10_per_μm_eV": 2.69, "direct_absorption_at_589_nm_per_μm": 0, "efficiency_of_an_ideal_solar_cell_0.5_μm_thick_by_direct_absorption_percent": 13.4}, "ground_state": {"method": "r²SCAN+rVV10", "program": "dft", "energy_above_hull_meV_per_atom": 76, "magnetic_order": "none"}, "notes_on_the_results": {"notes": ["Every transition is moved up by 0.66 eV, which makes the least direct gap 2.17 eV, as in HSE06. The band gap in HSE06 is 1.90 eV, and without phonons nothing is absorbed between the two.", "The transition across r²SCAN+rVV10's least direct gap, at a point near k = (0, 0.48, 0.4), is forbidden or nearly so: its Kane energy 2|p|²/m is under 0.01 eV. The first transition at that point whose mean Kane energy is 1 eV or more lies 2.00 eV higher.", "Some polarisation reaches 1 per μm at 2.24 eV, and at 2.49 eV all of them do, a spread of 0.25 eV. By axis, it is first reached at 2.24 eV along a, 2.49 eV along b and 2.41 eV along c.", "Up to 9 eV, the mean ε₂, smoothed by 0.1 eV, has peaks of 8.9 at 3.5 eV and 7.7 at 5.8 eV.", "The mean index rises by 0.4588 from 656 to 486 nm, for an Abbe number of 4.4, which doesn't count, since the crystal absorbs at or near those wavelengths.", "Sunlight (AM1.5G) offers 17.0 mA/cm² above the band gap of 1.90 eV, of which a film 500 nm thick on a mirror, with no reflection at its front, absorbs 9.2 by direct transitions. With only the radiative loss of a perfect absorber with that gap, a film's efficiency would be 13.4%.", "Spin–orbit coupling, which is left out, narrows the least direct gap by 0.22 eV, and may move the onsets by as much. The absorption at 589 nm could then be much stronger."]}, "run_times": {"this_property": ["HSE06 single point with band energies (16 atoms, 54 k-points, bands at 8 k-points): 34 s on 32 vCPUs (AMD EPYC).", "r²SCAN+rVV10 single point with independent-particle optics (16 atoms, 54 k-points, 163 bands, k·p interpolation between the k-points): 1.8 min on 4 vCPUs (AMD EPYC).", "r²SCAN+rVV10 single point with independent-particle optics (16 atoms, 54 k-points, 1 k-point for the optics, 28 empty bands): 57 s on 4 vCPUs (AMD EPYC).", "Together these used 29 vCPU-minutes."]}}